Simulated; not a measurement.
{"what": "The passage of one Ni atom through monolayer 1H-MoS₂ with two neighbouring empty S columns.", "series": ["Metals through monolayer 1H-MoS₂ with two neighbouring empty S columns (the metal changes)", "Ni through openings in monolayer 1H-MoS₂ (the opening changes)"], "method": "Plane-wave PAW DFT in our DFT code, with a smooth cutoff about 480 eV, Gaussian smearing of 0.01 eV, a dipole correction and a search for lower electronic states at each minimum and top. Structures, and every value that names no other method, are from r²SCAN+rVV10 on Γ alone, at its own lattice constant. The values of HSE06+rVV10, rev-vdW-DF2, RPBE are single points at those structures, and not their own minima or saddles. HSE06's rVV10 has our DFT code's own fitted damping. RPBE has no dispersion. Each value under energies includes the change that r²SCAN+rVV10 gave on a Γ-centred 3×3 k-mesh. The periodic cell is neutral, with one guest, and the sheet free-standing, with no substrate, metal film or field. Energies are static, with no zero-point or thermal terms, and with collinear spin and no spin–orbit coupling.", "search": "The learned potential PET-MAD-S 1.6 proposed the structures: it dropped the atom on up to ten spots of each face (or of one, where they're alike) and put it at 16 random places in the sheet, all within 3.0 Å of the defect's middle, and relaxed 10 ways through, of which 1 had its minima relaxed in DFT. The minima and tops given here were then relaxed in r²SCAN+rVV10, with every atom free and the cell fixed, the tops by a climbing elastic band. The atom was also dropped into the widest channel in r²SCAN+rVV10 itself. The path is the lowest over all those hops, which may be joined through copies by symmetry. Hops that looked far lower than the highest weren't climbed. No path was tried on which the atom stays behind in place of one of the sheet's, so a lower route may exist.", "lab_check": "The barriers are unchecked, as we found no measured one for a metal's passage through a known opening. Against related measurements, mostly on supported sheets or bulk crystals, r²SCAN+rVV10 missed two of our marks. Taking a top under the free atom's energy plus 0.3 eV as passable, it gave 4 of 5 reported outcomes (3 of them inferred with DFT's help), but not the only one that was blocked, Au at bilayer silica. For K on graphene it gave a binding 46% (0.46 eV) stronger, and a height just over 7% lower, than those on graphite, against marks of 25% and 7%. It met our marks on 6 bond lengths in graphene's holes (1.2% off on average; 4 are EXAFS fits of N-doped carbon powders) and on adatoms' sites and magnetism (5 of 6 right, but not Co's site).", "known_errors": "The search can miss a lower path or minimum. A second one, with other random starts and twice the effort, moved 5 of 58 random cases' barriers by over 0.1 eV: one down by 0.4 eV (53%), and four up by 8 to 14%. Another learned potential led DFT to a barrier over 0.1 eV lower in 2 of 27 (by 4 to 5%), and to such a deeper minimum in 1 of 28 (by 7% of its binding). Cells about twice as large moved 10 barriers by 0.05 eV on average (1.5% of their mean, but 45% of the smallest), and their binding energies by up to 7%, though the cases that depend most on the k-mesh weren't among them. In 4 cases VASP, on the same structures, differed by up to 0.02 eV in the barrier (at most 8%) and up to 0.13 eV in the binding energy (29% of that one).", "definitions": "A minimum counts if the guest has pulled none of the sheet's atoms from its place and lies within 3.8 Å of the defect's axis, or else only where no other was found. A landing is the lowest such one that an atom dropped from that side relaxed into, which can lie within the sheet, or at which the proposed paths stopped at over 2.1 Å from the middle on that side, if the way from there has the same top. A barrier is the path's top over that landing, so it leaves out the energy to get away again afterwards. The binding energy is the free atom's and the empty sheet's, less that of the deepest minimum that counts, which needn't lie on the path. A height is over the sheet's middle plane, as that lies about the atom. The solid metal is fcc Ni.", "empty_sheet": {"cell": "Mo27S50", "unstrained_lattice_constant_A": 3.172, "faces_are_alike": true, "widest_straight_channel_radius_to_the_nuclei_A": 1.66, "cell_moment_muB": {"r²SCAN+rVV10": 0.0, "HSE06+rVV10": 0.0, "rev-vdW-DF2": 0.0, "RPBE": 0.0}, "highest_filled_and_lowest_empty_level_from_the_upper_vacuum_eV": {"r²SCAN+rVV10": [-6.01, -5.29], "HSE06+rVV10": [-6.29, -5.13]}, "about": "This is the lowest form that was found from starts near the plain cut. One whose atoms have hopped to other sites could be lower.", "largest_move_as_the_opening_relaxed_A": 0.32}, "free_atom_moment_muB": {"r²SCAN+rVV10": 2.0, "HSE06+rVV10": 2.0, "rev-vdW-DF2": 2.0, "RPBE": 2.0}, "energies": {"barrier_from_above_eV": {"r²SCAN+rVV10": 1.45, "HSE06+rVV10": 1.59, "rev-vdW-DF2": 1.56, "RPBE": 1.78}, "binding_energy_eV": {"r²SCAN+rVV10": 4.12, "HSE06+rVV10": 3.48, "rev-vdW-DF2": 4.32, "RPBE": 3.52}, "top_over_the_free_atom_eV": {"r²SCAN+rVV10": -2.67, "HSE06+rVV10": -1.89, "rev-vdW-DF2": -2.76, "RPBE": -1.74}, "deepest_minimum_over_the_solid_metal_eV": {"r²SCAN+rVV10": 0.72}, "top_over_the_solid_metal_eV": {"r²SCAN+rVV10": 2.18}, "deepest_minimum_over_an_adatom_on_the_perfect_sheet_eV": {"r²SCAN+rVV10": -0.85, "HSE06+rVV10": -1.17, "rev-vdW-DF2": -0.9, "RPBE": -0.87}, "top_over_an_adatom_on_the_perfect_sheet_eV": {"r²SCAN+rVV10": 0.61, "HSE06+rVV10": 0.42, "rev-vdW-DF2": 0.66, "RPBE": 0.91}}, "agreement": {"barrier_from_above": "The 4 functionals span 0.33 eV (23% of r²SCAN+rVV10's value), and agree on the sign.", "binding_energy": "The 4 functionals span 0.84 eV (20% of r²SCAN+rVV10's value), and agree on the sign.", "top_over_the_free_atom": "The 4 functionals span 1.02 eV (38% of r²SCAN+rVV10's value), and agree on the sign."}, "rates": {"about": "log₁₀ of the passages a second of an atom at the upper landing, by Arrhenius's law with an assumed, and not calculated, attempt frequency of 10¹³ per second. It leaves out getting away on the far side, and the atom's leaving by easier ways.", "at_100_C": {"r²SCAN+rVV10": -6.6, "HSE06+rVV10": -8.5, "rev-vdW-DF2": -8.1, "RPBE": -11.0, "spread_in_decades": 4.5}, "at_400_C": {"r²SCAN+rVV10": 2.1, "HSE06+rVV10": 1.1, "rev-vdW-DF2": 1.3, "RPBE": -0.3, "spread_in_decades": 2.5}}, "landing_from_above": {"height_A": 1.73, "nearest_neighbours_A": {"Mo": [2.39, 2.51, 2.57]}, "guest_hirshfeld_moment_muB": 0.0, "guest_bader_charge_e": 0.04, "largest_move_of_a_sheet_atom_A": 0.17, "cell_moment_muB": {"r²SCAN+rVV10": 0.0, "HSE06+rVV10": 0.0, "rev-vdW-DF2": 0.0, "RPBE": 0.0}, "highest_filled_and_lowest_empty_level_from_the_upper_vacuum_eV": {"r²SCAN+rVV10": [-5.76, -5.08], "HSE06+rVV10": [-6.09, -4.89]}}, "top_of_the_path": {"height_A": 0.32, "nearest_neighbours_A": {"Mo": [2.23, 2.31, 2.45, 2.77], "S": [2.41]}, "guest_hirshfeld_moment_muB": 0.24, "guest_bader_charge_e": -0.26, "sheet_bonds_opened": ["Mo–Mo from 2.82 to 3.55 Å"], "largest_move_of_a_sheet_atom_A": 1.17, "cell_moment_muB": {"r²SCAN+rVV10": 0.0, "HSE06+rVV10": 0.0, "rev-vdW-DF2": 0.0, "RPBE": 0.0}, "highest_filled_and_lowest_empty_level_from_the_upper_vacuum_eV": {"r²SCAN+rVV10": [-5.69, -5.31], "HSE06+rVV10": [-6.02, -5.14]}, "energy_of_bending_the_sheet_alone_eV": 2.6}, "path": {"about": "From above to below, in r²SCAN+rVV10, without the finer mesh. Energies count from the landing from above, and the images' include the smearing's entropy.", "steps": [{"minimum_eV": 0.0, "height_A": 1.73, "nearest_neighbours_A": {"Mo": [2.39, 2.51, 2.57]}}, {"hop": "climbed", "top_eV": 1.46, "images_height_A": [1.73, 1.19, 0.78, 0.32, -0.38, -1.19, -1.73], "images_eV": [0.0, 0.6, 0.79, 1.47, 0.9, 0.6, 0.0], "images_cell_moment_muB": [0, 0, 0, 0, 0, 0, 0]}, {"minimum_eV": 0.0, "height_A": -1.73, "nearest_neighbours_A": {"Mo": [2.39, 2.51, 2.57]}}], "crosses_this_far_from_the_axis_A": 1.5}, "structures": {"about": "Cartesian positions in Å, from r²SCAN+rVV10, of the guest and of 24 of the sheet's atoms about its way.", "cell": [[14.276, 8.242, 0.0], [-14.276, 8.242, 0.0], [0.0, 0.0, 17.0]], "empty": ["Mo 2.15 -0.56 0.00", "S 3.81 -1.35 1.55", "S 3.81 -1.35 -1.55", "S -3.83 1.38 1.56", "S -3.83 1.38 -1.55", "Mo -0.66 -0.38 0.00", "Mo -2.22 2.19 0.00", "S -2.34 4.01 1.55", "S -2.34 4.01 -1.55", "Mo 0.59 2.14 0.00", "S 2.14 1.23 1.56", "S 2.14 1.23 -1.56", "Mo -0.80 4.97 0.00", "S 0.73 3.98 1.55", "S 0.73 3.98 -1.55", "Mo 3.86 2.23 0.00", "Mo -2.27 -3.11 0.00", "S -0.71 -4.01 1.56", "S -0.72 -4.01 -1.55", "Mo 0.79 -3.02 0.00", "S -5.46 -1.34 -1.54", "Mo -3.82 -0.41 0.00", "S -2.11 -1.22 1.58", "S -2.11 -1.22 -1.58"], "landing_from_above": ["Ni -0.94 1.04 1.72", "Mo 2.18 -0.58 0.01", "S 3.83 -1.36 1.56", "S 3.82 -1.36 -1.54", "S -3.85 1.39 1.55", "S -3.87 1.39 -1.58", "Mo -0.58 -0.51 -0.08", "Mo -2.30 2.23 -0.02", "S -2.36 4.03 1.54", "S -2.34 4.06 -1.57", "Mo 0.64 2.15 0.03", "S 2.17 1.24 1.57", "S 2.16 1.22 -1.55", "Mo -0.80 4.98 0.01", "S 0.74 3.99 1.57", "S 0.74 3.99 -1.53", "Mo 3.87 2.23 0.01", "Mo -2.28 -3.12 -0.01", "S -0.71 -4.01 1.55", "S -0.72 -4.02 -1.56", "Mo 0.80 -3.03 -0.02", "S -5.48 -1.34 -1.54", "Mo -3.84 -0.40 -0.01", "S -2.07 -1.19 1.56", "S -2.15 -1.25 -1.61"], "top_of_the_path": ["Ni -1.30 0.67 0.43", "Mo 2.29 -0.61 -0.07", "S 3.86 -1.40 1.50", "S 3.89 -1.38 -1.64", "S -4.03 1.50 1.60", "S -3.95 1.43 -1.56", "Mo -0.10 -1.30 0.45", "Mo -2.55 2.47 0.04", "S -2.47 4.20 1.62", "S -2.44 4.19 -1.58", "Mo 0.62 2.15 0.06", "S 2.21 1.21 1.53", "S 2.17 1.28 -1.53", "Mo -0.85 4.99 0.04", "S 0.72 3.97 1.57", "S 0.69 3.95 -1.50", "Mo 3.89 2.24 -0.02", "Mo -2.30 -3.12 0.05", "S -0.68 -4.00 1.56", "S -0.78 -4.10 -1.58", "Mo 0.94 -3.31 -0.12", "S -5.41 -1.30 -1.52", "Mo -3.85 -0.33 0.07", "S -2.21 -1.12 1.77", "S -1.85 -1.14 -1.26"]}, "run_times": ["relaxation with r²SCAN+rVV10 in our DFT code (3 atoms): 6 s on 8 vCPUs (AMD EPYC).", "starting structures, relaxed by the learned potential PET-MAD-S 1.6 (77 atoms): 58 s on 4 vCPUs (AMD EPYC).", "r²SCAN+rVV10 relaxations in our DFT code, with searches for lower electronic states, 22 runs (77 to 78 atoms): 103 to 930 s each on 16 vCPUs (AMD EPYC).", "a search for resting places and paths, by the learned potential PET-MAD-S 1.6 (78 atoms): 1,398 s on 8 vCPUs (AMD EPYC).", "r²SCAN+rVV10 climbing elastic band in our DFT code, with a search for lower electronic states at its top (78 atoms): 1,120 s on 16 vCPUs (AMD EPYC).", "single points in our DFT code, with searches for lower electronic states, by r²SCAN+rVV10, rev-vdW-DF2, RPBE, 4 runs (1 to 78 atoms): 107 to 907 s each on 16 vCPUs (AMD EPYC).", "HSE06+rVV10 single point in our DFT code, started from r²SCAN+rVV10's, with searches for lower electronic states, 4 runs (1 to 78 atoms): 30 to 71 s each on one H200.", "single points in our DFT code, with searches for lower electronic states, by r²SCAN+rVV10 (77 atoms): 339 s on 16 vCPUs (AMD EPYC).", "r²SCAN+rVV10 relaxation of the solid metal in our DFT code (1 atoms): 8 s on 8 vCPUs (AMD EPYC)."]}